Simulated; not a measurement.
{"formula": "PtHg", "space_group": "P4/mmm", "property": "relaxed structure and ground state", "method": {"name": "PBEsol", "program": "dft", "in_general": "The crystal is relaxed with density functional theory in a plane-wave PAW code, using PBEsol, a GGA functional, with spin. DFT starts from a learned potential's guess (PET-MAD or PET-OMat) where that lies near the starting structure, and from the starting structure too where the guess goes far. A few collinear magnetic orders are tried wherever a moment survives, and the relaxation keeps the starting symmetry unless such an order lowers it. All this is at 0 K, for perfectly ordered crystals, without zero-point energy, spin–orbit coupling, a Hubbard U or long-range dispersion forces."}, "structure": {"cell": {"a": 2.976, "c": 3.874}, "sites": [["Pt", "1a", 0, 0, 0], ["Hg", "1d", 0.5, 0.5, 0.5]], "relaxed_in": "PBEsol", "starting_structure": "a measured one from the Crystallography Open Database", "before_relaxation": {"space_group": "P4/mmm", "cell": {"a": 2.971, "c": 3.825}, "sites": [["Pt", "1a", 0, 0, 0], ["Hg", "1d", 0.5, 0.5, 0.5]]}}, "values": {"volume_Å3_per_atom": 17.16, "density_g_per_cm3": 19.15, "formation_energy_eV_per_atom": -0.032, "band_gap_eV": 0.0, "magnetic_order": "none"}, "measured": ["Measured at an unlisted temperature: a = 2.971 Å and c = 3.825 Å (Monatshefte für Chemie 84, 692, 1953; COD 1523215). The relaxed volume is 1.6% larger."], "notes_on_the_results": {"notes": ["Relaxed PtHg: space group P4/mmm, 2 atoms in the primitive cell, 17.16 Å³ per atom, 19.15 g/cm³", "Neighbours: Pt has 8 Hg at 2.86 Å and 4 Pt at 2.98 Å [cuboctahedron]. Hg has 8 Pt at 2.86 Å and 4 Hg at 2.98 Å [cuboctahedron].", "Formation energy: −0.032 eV per atom, from fcc Pt (space group Fm-3m) and solid Hg (space group R-3m).", "Magnetism: no moments. No lower state came from starting with parallel spins.", "Band gap (PBEsol): none, so it is a metal. The density of states at the Fermi level, averaged over about 0.1 eV, is 0.27 per eV per atom."]}, "run_times": {"this_calculation": ["PBEsol single point, 4 runs (2 atoms): from 3 s (1,536 k-points, light settings) to 5 s (1,536 k-points, spin-polarised, light settings) on 4 vCPUs, summing to 17 s.", "PBEsol relaxation, 2 runs (2 atoms): 12 s (2,592 k-points, 6 steps) and 14 s (5,808 k-points, 5 steps) on 4 vCPUs.", "PBEsol single point with band energies (2 atoms, 1,210 k-points, bands at 520 k-points): 7 s on 4 vCPUs (AMD EPYC).", "Together these used 3.3 vCPU-minutes."]}}